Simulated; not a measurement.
{"formula": "Y6Sb3TeSe2", "space_group": "C2/m", "property": "relaxed structure and formation energy", "method": {"name": "r²SCAN+rVV10", "program": "dft"}, "notes": ["A learned potential took the relaxation's first steps, and DFT finished it. No distortion of lower symmetry was looked for, except any that an order of spins or orbitals brings, so the crystal may be unstable against one.", "The values with spin–orbit coupling rest on a further run, with no atom moved. All the others leave it out.", "The hull is built from a list of measured and predicted phases of these elements, in the same method. Most of those were relaxed by a learned potential and then loosely by DFT, which in a few left the potential's cell as it was.", "In our tests the cohesive energies of 22 transition metals missed by 0.4 eV per atom on average, and a compound carries its elements' errors in proportion.", "The states at the Fermi level are averaged over about 0.1 eV.", "A label such as Y1 counts that element's sites, in the structure's order.", "Our list of phases has no other structure of this formula, so none was compared."], "structure": {"cell": {"a": 18.561, "b": 4.274, "c": 8.525, "beta": 102.79}, "sites": [["Y", "4i", 0.1695, 0, 0.0787], ["Y", "4i", 0.1714, 0, 0.5926], ["Y", "4i", 0.4951, 0, 0.2407], ["Sb", "2a", 0, 0, 0], ["Sb", "4i", 0.3366, 0, 0.6678], ["Te", "2c", 0, 0, 0.5], ["Se", "4i", 0.3318, 0, 0.1653]], "relaxed_in": "r²SCAN+rVV10", "before_relaxation": {"source": "a calculated one from the Alexandria database", "space_group": "C2/m", "cell": {"a": 18.695, "b": 4.295, "c": 8.571, "beta": 103.04}, "sites": [["Y", "4i", 0.1701, 0, 0.0781], ["Y", "4i", 0.1721, 0, 0.5933], ["Y", "4i", 0.4943, 0, 0.2402], ["Sb", "2a", 0, 0, 0], ["Sb", "4i", 0.3373, 0, 0.6683], ["Te", "2c", 0, 0, 0.5], ["Se", "4i", 0.3319, 0, 0.1659]]}}, "values": {"formation_energy_eV_per_atom": -1.652, "energy_above_hull_meV_per_atom": 21, "cohesive_energy_eV_per_atom": 5.18, "band_gap_eV": 0.0, "states_at_fermi_level_per_eV_per_atom": 0.36, "unenhanced_sommerfeld_coefficient_mJ_per_K2_per_mol_of_atoms": 0.85, "density_g_per_cm3": 5.96, "volume_Å3_per_atom": 27.48, "magnetic_order": "none", "formation_energy_with_spin_orbit_eV_per_atom": -1.651, "band_gap_with_spin_orbit_eV": 0.0, "states_at_fermi_level_with_spin_orbit_per_eV_per_atom": 0.36, "dimensions_of_bonding": 3, "is_polar": false, "nearest_neighbours_Å": {"Y–Se": 2.94, "Y–Sb": 2.98, "Y–Te": 3.06}, "neighbours": {"Y1": "3 Se (1 at 2.94 and 2 at 2.98 Å) and 3 Sb (2 at 3.06 and 1 at 3.07 Å)", "Y2": "2 Se at 2.98 Å, 3 Sb (1 at 2.99 and 2 at 3.06 Å) and 1 Te at 3.10 Å", "Y3": "1 Se at 2.96 Å, 3 Sb (2 at 2.98 and 1 at 3.05 Å) and 2 Te at 3.06 Å", "Sb1": "6 Y (4 at 2.98 and 2 at 3.07 Å) [octahedron]", "Sb2": "6 Y (1 at 2.99, 1 at 3.05 and 4 at 3.06 Å) [octahedron, angles 87 to 94°]", "Te": "6 Y (4 at 3.06 and 2 at 3.10 Å) [TeY₆ octahedron]", "Se": "6 Y (1 at 2.94, 1 at 2.96 and 4 at 2.98 Å) [SeY₆ octahedron]"}, "lowest_mixture_of_other_formulas": [{"formula": "Y6Sb5Te", "space_group": "C2/m", "share_of_atoms": 0.6, "formation_energy_eV_per_atom": -1.47, "structure_is_from": "Alexandria"}, {"formula": "YSe", "space_group": "Fm-3m", "share_of_atoms": 0.267, "formation_energy_eV_per_atom": -2.041, "structure_is_from": "the Materials Project"}, {"formula": "Y2TeSe", "space_group": "P6_3/mmc", "share_of_atoms": 0.133, "formation_energy_eV_per_atom": -1.85, "structure_is_by_analogy": true}], "energy_above_that_mixture_meV_per_atom": 21}, "notes_on_the_results": {"notes": ["Through its 3 Se, Y1 shares edges with 3 Y, and corners with 9 Y (Y–Se–Y 90 to 178°). Through its 1 Te and 2 Se, Y2 shares edges with 3 Y, and corners with 9 Y (Y–Se/Te–Y 90 to 180°). Through its 2 Te and 1 Se, Y3 shares edges with 3 Y, and corners with 9 Y (Y–Se/Te–Y 89 to 180°). That count leaves out Sb.", "The formation energy is relative to hcp Y (ferromagnetic in r²SCAN+rVV10, unlike the real metal; the moments lower that metal by about 40 meV per Y atom), rhombohedral Sb, trigonal Te and trigonal Se.", "No lower state came from starting with parallel spins."], "on_the_method": {"known_error": "On compounds with a large volume per atom in our tests, it missed measured formation enthalpies by 0.06 eV per atom and volumes by 1.7% on average. Its competing phases and elements may have used any of our builds. Put on one zero, their energies agreed within 0.13 meV per atom in nine of ten, but about one magnetic run in fifty ended in another state."}}, "run_times": {"relaxation_and_ground_state": ["The learned potential PET-MAD, first guess at the structure, which DFT may not use (12 atoms): 10 s on 4 vCPUs (Intel Xeon).", "r²SCAN+rVV10 single point (12 atoms, 36 k-points, spin-polarised): 22 s on 4 vCPUs (AMD EPYC).", "r²SCAN+rVV10 single point, 4 runs (12 atoms): from 8 s (108 k-points, light settings) to 16 s (288 k-points) on 16 vCPUs (AMD EPYC), summing to 47 s.", "r²SCAN+rVV10 relaxation (12 atoms, 135 k-points, 5 steps): 19 s on 16 vCPUs (AMD EPYC).", "r²SCAN+rVV10 single point with band energies (12 atoms, 162 k-points, bands at 225 k-points): 20 s on 16 vCPUs (AMD EPYC).", "r²SCAN+rVV10 single point with density of states (12 atoms, 80 k-points, 640-point k-mesh for the density of states): 20 s on 16 vCPUs (AMD EPYC).", "r²SCAN+rVV10+SOC single point with density of states (12 atoms, 80 k-points, 640-point k-mesh for the density of states): 67 s on 16 vCPUs (AMD EPYC).", "Together these used 48 vCPU-minutes."]}}